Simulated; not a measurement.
{"formula": "Zr5Al3N", "space_group": "P6_3/mcm", "property": "orbital make-up of the electronic states", "method": {"name": "r²SCAN, with Löwdin's projections of the states", "program": "our DFT code", "known_error": "In our tests on 61 crystals, our DFT code and VASP agreed within 0.05 eV on a centre and 1 point on a share nine times in ten, but another choice of orbitals often changes a share by 10 to 60% of itself, and typically moves a centre by 0.1 eV, or by 0.3 for an early metal's d and 0.7 for a metal's p."}, "notes": ["Our DFT code projects the states on free atoms' orbitals, made orthogonal by Löwdin's method, and our own script averages over energy, so counts and shares are approximate.", "A shell's centre is the mean energy of the middle 80% of its filled states, over all its element's atoms, and its marks are the means around their 10% and 90% points. Its count includes its share of the bonds, so a formally empty shell has one too.", "What a shell has below the lowest energy that is counted, as in the 2s bands of N, O and F, is left out, so its count can be short.", "Energies are from the Fermi level, and states are counted down to −12 eV. A shell may have gaps between its marks, so its centre is a mean and needn't be a level. Weight in a distant band can pull a mark far out, and the centre too.", "Densities of states are of both spins, and are converged to about 5%, except beside narrow peaks and in dips. Those at the Fermi level are averaged over about 0.1 eV, so beside a steep edge they take in its tail.", "The rest of the states lies in shells that aren't named, such as most elements' outer s, or in no orbital, as between the atoms. Most metals' empty p shells aren't projected on, so their neighbours' counts and shares take in part of that weight."], "structure": {"cell": {"a": 8.228, "c": 5.644}, "sites": [["Zr", "4d", "1/3", "2/3", 0], ["Zr", "6g", 0.2228, 0, 0.25], ["Al", "6g", 0.597, 0, 0.25], ["N", "2b", 0, 0, 0]], "relaxed_in": "r²SCAN", "starting_structure": "a calculated one from the Materials Project"}, "values": {"filled_shells": {"Zr 4d": {"electrons_per_atom": 2.9, "centre_eV": -1.82, "lower_mark_eV": -4.9, "upper_mark_eV": -0.3}, "Al 3p": {"electrons_per_atom": 2.3, "centre_eV": -1.86, "lower_mark_eV": -4.5, "upper_mark_eV": -0.5}, "N 2p": {"electrons_per_atom": 4.1, "centre_eV": -4.45, "lower_mark_eV": -5.6, "upper_mark_eV": -2.7}}, "states_at_the_fermi_level_per_eV_per_atom": 0.62, "mean_states_per_eV_per_atom_in_ranges_from_the_fermi_level": {"−1.5 to 0 eV": 0.86, "−0.3 to 0 eV": 0.71, "0 to 0.3 eV": 0.52, "0 to 1.5 eV": 0.52}, "shares_at_the_fermi_level_percent": {"Zr 4d": 71, "Al 3p": 19, "N 2p": 1, "the rest": 9}, "states_at_the_fermi_level_per_eV_per_atom_of_its_element": {"Zr 4d": 0.79, "Al 3p": 0.36, "N 2p": 0.083}}, "ground_state": {"method": "r²SCAN", "program": "our DFT code", "energy_above_hull_meV_per_atom": 52, "magnetic_order": "none"}, "notes_on_the_results": {"notes": ["Within 1.5 eV of the Fermi level the density of states, per eV and atom and averaged over about 0.1 eV, is highest (1.14) at −1.25 eV. It stays above half of that from −1.73 to +0.08 eV. Within 1.5 eV of the Fermi level it is lowest (0.36) at +0.80 eV."]}, "run_times": {"this_property": ["Our DFT code, r²SCAN single point with density of states (18 atoms, 175 k-points, 972-point k-mesh for the density of states): 25 s on 16 vCPUs (AMD EPYC)."]}}